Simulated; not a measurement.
{"formula": "Mg6IrPd5", "space_group": "Cmmm", "property": "Mössbauer parameters", "of": {"nucleus": "193Ir"}, "method": {"name": "r²SCAN", "program": "dft", "known_error": "These runs use's own PAW data, which differ from the ground state's."}, "notes": ["Spin–orbit coupling is left out, which can move the gradients at and beside Ir. In our tests it moved some heavy elements' by next to nothing, and Bi's in Bi₂Se₃ by over half."], "structure": {"cell": {"a": 4.439, "b": 13.31, "c": 6.275}, "sites": [["Mg", "4k", 0, 0, 0.2454], ["Mg", "8n", 0, 0.3355, 0.2472], ["Ir", "2b", 0.5, 0, 0], ["Pd", "2c", 0.5, 0, 0.5], ["Pd", "4i", 0, 0.1675, 0], ["Pd", "4j", 0, 0.1689, 0.5]], "relaxed_in": "r²SCAN", "starting_structure": "a calculated one from the Alexandria database"}, "values": {"sites": {"Ir": {"isomer_shift_mm_per_s": -0.14, "quadrupole_splitting_mm_per_s": -0.29, "Vzz_1e21_V_per_m2": -1.85, "asymmetry": 0.33, "Vzz_axis": "along c"}}}, "ground_state": {"method": "r²SCAN", "program": "dft", "energy_above_hull_meV_per_atom": 0, "magnetic_order": "none"}, "notes_on_the_results": {"notes": ["The parameters are for atoms at rest. Velocities are for the γ ray of 73 keV. The splitting has the sign of eQVzz, for the ground level's tabulated quadrupole moment Q of +751 mb (Stone, IAEA, INDC(NDS)-0833, 2021).", "At Ir, a coarser mesh of k-points changes the quadrupole splitting by 0.03 mm/s.", "By Löwdin's projections in the DFT code, Ir's d orbitals hold 8.72 electrons, and dxy + dx²−y² − (dxz + dyz)/2 − dz² is +0.03, with z along the axis of Vzz. These counts move charge from anions to cations, so they compare only between sites with like neighbours, and to about 0.03 electron. A positive imbalance makes Vzz more positive, but uneven p orbitals, which aren't counted, often outweigh it.", "The isomer shift is against Ir metal, from the density at the nucleus by a straight line that is fitted to the measured shifts of 7 sites. So few sites make the known error itself unsure, and five of them are complex ions, which we calculated in salts of our own choice."]}, "run_times": {"this_property": ["r²SCAN single point with electric field gradients (12 atoms, 1,050 k-points): 94 s on 4 vCPUs (Intel Xeon).", "r²SCAN single point with electric field gradients on a coarser k-mesh as a check (12 atoms, 480 k-points): 38 s on 4 vCPUs (Intel Xeon).", "r²SCAN single point (12 atoms, 480 k-points): 43 s on 4 vCPUs (AMD EPYC).", "Together these used 12 vCPU-minutes."]}}